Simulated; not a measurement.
{"formula": "Ti2V2O7", "space_group": "C2/m", "property": "electric field gradients and quadrupole couplings", "method": {"name": "r²SCAN+U (U = 1.4 eV on Ti and 1 eV on V)", "program": "dft", "known_error": "In our tests on 74 crystals, none a known magnet or with a U, 83 quadrupole couplings lay typically 10% from the measured ones, but small ones can be far off, and in four salts with nearly degenerate d orbitals Fe's Mössbauer splittings were mostly 1.6 to 3 times too large."}, "notes": ["The gradients are for atoms at rest. Vzz is the tensor's principal value of largest size. A coupling is the size of eQVzz/h, for the isotope's tabulated quadrupole moment Q (Stone, IAEA, INDC(NDS)-0833, 2021). A site's number counts its element's sites in the structure's order.", "The gradients are those of the magnetic state, whose order, uneven filling of the orbitals or slight distortion can give a site a gradient or an asymmetry that the structure's symmetry forbids. Where it makes a site's atoms differ, the largest is given. An NQR line leaves out the hyperfine field of that order, which would split it.", "The remaining notes are on the crystal's structure and ground state.", "In our tests on oxides, the gap in r²SCAN with a U missed measured ones by 0.5 eV on average, and was about as often too wide as too narrow.", "r²SCAN+U can choose the wrong magnetic order, or give one to a crystal that really has none."], "caution": "The crystal's structure or ground state is in some doubt; see the notes after the results.", "values": {"sites": {"Ti": {"Vzz_1e21_V_per_m2": -2.04, "asymmetry": 0.08, "isotope": "49Ti", "quadrupole_coupling_size_MHz": 12.2, "highest_NQR_line_MHz": 2.61}, "V": {"Vzz_1e21_V_per_m2": 3.73, "asymmetry": 0.63, "Vzz_axis": "at 36° to its shortest bond (to O)", "isotope": "51V", "quadrupole_coupling_size_MHz": 4.69, "highest_NQR_line_MHz": 0.963}, "O1": {"Vzz_1e21_V_per_m2": 0.67, "asymmetry": 0.74, "isotope": "17O", "quadrupole_coupling_size_MHz": 0.415, "highest_NQR_line_MHz": 0.115}, "O2": {"Vzz_1e21_V_per_m2": -2.68, "asymmetry": 0.76, "isotope": "17O", "quadrupole_coupling_size_MHz": 1.66, "highest_NQR_line_MHz": 0.456}, "O3": {"Vzz_1e21_V_per_m2": -2.42, "asymmetry": 0.42, "isotope": "17O", "quadrupole_coupling_size_MHz": 1.5, "highest_NQR_line_MHz": 0.436}}}, "structure": {"cell": {"a": 6.231, "b": 8.45, "c": 5.125, "beta": 98.86}, "sites": [["Ti", "4i", 0.2597, 0, 0.3989], ["V", "4g", 0, 0.3115, 0], ["O", "2c", 0, 0, 0.5], ["O", "4i", 0.4307, 0, 0.7421], ["O", "8j", 0.2333, 0.1845, 0.2061]], "relaxed_in": "r²SCAN+U (U = 1.4 eV on Ti and 1 eV on V)", "starting_structure": "a calculated one from the Alexandria database"}, "ground_state": {"method": "r²SCAN+U", "program": "dft", "energy_above_hull_meV_per_atom": 89, "magnetic_order": "antiferromagnetic"}, "notes_on_the_results": {"notes": ["By Löwdin's projections, V's d orbitals hold 3.21 electrons, and dxy + dx²−y² − (dxz + dyz)/2 − dz² is +0.47, with z along the axis of Vzz. These counts move charge from anions to cations, so they compare only between sites with like neighbours, and to about 0.03 electron. A positive imbalance makes Vzz more positive, but uneven p orbitals, which aren't counted, often outweigh it.", "The remaining notes are on the crystal's structure and ground state.", "The electrons with a U may settle in several states, and this is the lowest that a search found in this cell."]}, "run_times": {"this_property": ["r²SCAN+U single point with electric field gradients (22 atoms, 144 k-points, spin-polarised): 22 s on 16 vCPUs (AMD EPYC).", "r²SCAN+U single point (22 atoms, 144 k-points, spin-polarised): 28 s on 16 vCPUs (AMD EPYC).", "Together these used 13 vCPU-minutes."]}}